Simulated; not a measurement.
{"formula": "Ir2MoIn", "space_group": "P4/mmm", "property": "optical response and colour of a metal", "method": {"name": "r²SCAN", "program": "dft", "known_error": "In our tests on 21 metals, its reflectance near 633 nm missed the measured one by 4 percentage points in the median, but by 19 to 28 in copper, TiN and AuAl₂, and in an earlier test by 38 in VN."}, "notes": ["The spectrum is that of independent particles, without local fields or spin–orbit coupling. The free electrons' damping isn't calculated, but taken as 0.1 eV. The transitions between bands are smeared by 0.1 eV, and their lifetimes, which would smooth peaks and dips, are left out.", "A reflectance is a flat surface's at normal incidence, and the colour is that of its mirror reflection in daylight. They and ε are means over polarisations. The film is free-standing and has that mean ε, and the sunlight is AM1.5G. The sphere is far smaller than the wavelength, and a value for a range is a mean over photon energy. The dip is the lowest clear local minimum from 390 to 750 nm, and its place is only rough.", "The lowest plasmon is taken as the first energy at which ε₁ rises through zero with an ε₂ under 2, or under 5 if that zero is sharp. The strongest peak of energy loss can lie far higher. Over 8 eV ε₁ often grazes zero, so the plasmon can be many eV wide, and another zero could have counted. Its energy hasn't been tested against measurement."], "structure": {"cell": {"a": 2.867, "c": 7.664}, "sites": [["Ir", "2g", 0, 0, 0.234], ["Mo", "1c", 0.5, 0.5, 0], ["In", "1d", 0.5, 0.5, 0.5]], "relaxed_in": "r²SCAN", "starting_structure": "a calculated one from the Alexandria database"}, "values": {"unscreened_plasma_energy_of_free_electrons_eV": 6.33, "polarisation_of_plasmon_and_onset": "none, as they are those of the mean ε", "lowest_plasmon_eV": 13.2, "interband_onset_eV": null, "reflectance_percent": {"450 nm": 51, "550 nm": 59, "633 nm": 59, "650 nm": 60}, "permittivity_at_633_nm": {"ε1": -1.5, "ε2": 26}, "dip_in_reflectance": {"wavelength_nm": 410, "reflectance_percent": 49}, "interband_ε2": {"0.5 eV": 45, "0.75 eV": 31, "1 eV": 28, "1.25 eV": 32, "1.5 eV": 35, "2 eV": 25, "3 eV": 18, "5 eV": 11}, "plasmonic_quality_−ε1/ε2_at_633_nm": 0.06, "colour_CIELAB": {"L*": 81, "a*": -2, "b*": 6, "C*": 7}, "sunlight_absorbed_by_an_opaque_piece_percent": 37, "daylight_through_a_10_nm_film_percent": 17, "width_of_hyperbolic_range_eV": 0.0, "absorption_of_a_small_sphere_in_water_um2_per_um3": {"400 to 700 nm": 12, "700 to 1350 nm": 4.2}, "mean_interband_ε2_from_800_to_2500_nm": 33}, "ground_state": {"method": "r²SCAN", "program": "dft", "energy_above_hull_meV_per_atom": 81, "magnetic_order": "none"}, "notes_on_the_results": {"notes": ["The free electrons' plasma energy is 6.33 eV (6.3 across c and 6.4 along c). The mean ε₁ first rises through zero at 1.20 eV, but with an ε₂ of 33 that is too damped to count as a plasmon. The lowest zero that is sharp, or has little loss, is the plasmon at 13.20 eV.", "Up to 8 eV, the mean ε₂ of the transitions between bands has a local peak of 36 at 1.4 eV. It is already over 1 at 0.3 eV, the lowest energy that is looked at, so no onset is given. A clear window, in which it stays under 1 just above the plasmon, is looked for only where the plasmon lies under 5 eV.", "At 633 nm, by axis, ε is 2.0 + 27i across c and −8.4 + 24i along c. Depending on the polarisation, it reflects 57% across c and 64% along c, a contrast of 7 points.", "The absorption of a small sphere of it in water has no strong, clear peak between 0.5 and 5 eV, but rises to 47 μm² per μm³ by 5 eV. The sphere's plasmon needs ε₁ near −3.5 and a small ε₂.", "From 1.16 eV to 2.27 eV, ε₁ is negative for one polarisation and positive for another, and that is the widest of several such stretches. But to count as hyperbolic it has to be larger in size than ε₂ in both, and no such range is 0.05 eV wide. Within that stretch it comes nearest at 1.39 eV, where ε is 3.5 + 34i across c and −4.9 + 44i along c."]}, "run_times": {"this_property": ["r²SCAN single point with independent-particle optics (4 atoms, 968 k-points, 484-point k-mesh for the optics, 67 bands, k·p interpolation between the k-points): 35 s on 4 vCPUs (Intel Xeon)."]}}